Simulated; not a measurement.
{"formula": "Ag2AlBS4", "space_group": "I-4", "property": "Seebeck coefficient against doping and temperature", "of": {"carriers": "holes"}, "method": {"name": "Boltzmann equation at a constant relaxation time, on HSE06's bands with spin–orbit coupling, as our own script fitted them to its levels and r²SCAN's", "program": "The DFT code and BoltzTraP2 26.3.1"}, "notes": ["BoltzTraP2 interpolated the bands from 238 k-points that symmetry leaves distinct, and misses further points near the edges by about 2 meV.", "Each mass is that of one parabolic band with as many holes and the same conductivity or Seebeck coefficient.", "The values without an axis are for grains of all orientations side by side.", "While one sign of carrier conducts, the coefficient depends on how the relaxation time changes with energy, and not on its length. The second set of values has scattering in proportion to the density of states, which in doped crystals missed measurements by more, nearly always falling short, and sometimes had the wrong sign.", "Doping only moves the Fermi level in the static crystal's bands, which is crude at 10²¹ per cm³. Phonon drag and polarons are left out, and whether the crystal can be so doped or so heated isn't calculated.", "The remaining notes are on the crystal's structure and ground state.", "r²SCAN puts Cu's and Ag's filled d levels too high, so such a compound's gap is typically 0.6 to 1.1 eV too narrow, and can close."], "caution": "Some of these results are doubtful; see the notes after them.", "values": {"net_doping_per_cm3": [1e+18, 1e+19, 1e+20, 1e+21], "seebeck_coefficient_microvolt_per_K": {"300 K": [611, 414, 228, 100], "600 K": [732, 534, 339, 165], "900 K": [785, 587, 389, 199]}, "seebeck_coefficient_with_scattering_by_density_of_states_microvolt_per_K": {"300 K": [520, 324, 145, 25], "600 K": [639, 442, 249, 94], "900 K": [712, 514, 318, 144]}, "seebeck_coefficient_by_axis_microvolt_per_K": {"a": {"300 K": [617, 420, 234, 104], "600 K": [737, 539, 344, 166], "900 K": [786, 588, 390, 198]}, "c": {"300 K": [585, 388, 198, 61], "600 K": [704, 506, 312, 155], "900 K": [778, 580, 384, 205]}}, "conductivity_over_relaxation_time_1e18_per_ohm_m_s": {"300 K": [0.027, 0.27, 2.5, 19], "600 K": [0.02, 0.2, 1.9, 17], "900 K": [0.016, 0.16, 1.6, 15]}, "conductivity_over_relaxation_time_by_axis_1e18_per_ohm_m_s": {"a": {"300 K": [0.033, 0.33, 3.2, 26], "600 K": [0.026, 0.26, 2.5, 22], "900 K": [0.021, 0.21, 2.1, 19]}, "c": {"300 K": [0.014, 0.14, 1.3, 6.3], "600 K": [0.008, 0.079, 0.76, 5.6], "900 K": [0.006, 0.059, 0.58, 5.1]}}, "fermi_level_below_the_valence_band_top_eV": {"300 K": [-0.11, -0.05, 0.01, 0.12], "600 K": [-0.3, -0.18, -0.06, 0.08], "900 K": [-0.52, -0.34, -0.16, 0.04]}, "conductivity_mass_in_electron_masses": {"300 K": [1.1, 1.1, 1.1, 1.5], "600 K": [1.4, 1.4, 1.4, 1.7], "900 K": [1.7, 1.7, 1.8, 1.9]}, "seebeck_mass_in_electron_masses": {"300 K": [2.5, 2.5, 2.6, 3.6], "600 K": [3.2, 3.2, 3.2, 3.5], "900 K": [3.2, 3.2, 3.2, 3.2]}, "highest_power_factor_over_relaxation_time_1e10_W_per_m_K2_s": {"300 K": 19, "600 K": 46, "900 K": 58}, "doping_at_that_power_factor_per_cm3": {"300 K": 1e+21, "600 K": 1e+21, "900 K": 1e+21}, "seebeck_coefficient_at_that_power_factor_microvolt_per_K": {"300 K": 100, "600 K": 165, "900 K": 199}, "gap_of_these_bands_eV": 3.21}, "structure": {"cell": {"a": 5.59, "c": 9.546}, "sites": [["Ag", "2a", 0, 0, 0], ["Ag", "2c", 0, 0.5, 0.25], ["Al", "2b", 0, 0, 0.5], ["B", "2d", 0, 0.5, 0.75], ["S", "8g", 0.1821, 0.2784, 0.6353]], "relaxed_in": "r²SCAN", "starting_structure": "a calculated one from the Alexandria database"}, "ground_state": {"method": "r²SCAN", "program": "dft", "energy_above_hull_meV_per_atom": 28, "magnetic_order": "none"}, "notes_on_the_results": {"notes": ["The bands are r²SCAN's, corrected by a fit to HSE06's own levels at 56 k-points. Near the edges the fit misses a point that is left out of it by about 2 meV, on average.", "The bands have a gap of 3.21 eV, against a gap of 2.54 eV in r²SCAN with spin–orbit coupling.", "Within 0.3 eV of their top, the valence bands have maxima at a point near k = (0.58, 0.04, 0) (4 valleys, with one spin), at a point near k = (0.6, 0.02, 0) (4 valleys, with one spin, 0.02 eV lower) and at Γ (one valley, 0.18 eV lower). Here k is in the reciprocal axes of the conventional cell. Valleys with a barrier of under 15 meV between them count as one. Where the coupling parts the spins, a valley that is named for a point may lie beside it.", "The highest power factor is sought among the dopings of 10¹⁷ to 10²¹ per cm³ that give the coefficient the carriers' own sign, and leave the Fermi level within 0.5 eV of the gap. At 300, 600 and 900 K it is still rising at one of those limits."], "on_the_method": {"known_error": "In our only tests with gaps over 1 eV in r²SCAN, on three oxides and TiCoSb, whose gaps reach 2.2 eV, it fell short of all 14 measured coefficients, typically by a third."}}, "run_times": {"this_property": ["r²SCAN+SOC single point with band energies, 3 runs (8 atoms, 4×4×4 k-mesh): from 13 s (bands at 39 k-points) to 37 s (bands at 185 k-points) on 16 vCPUs (AMD EPYC), summing to 65 s.", "r²SCAN+SOC single point with band energies, 3 runs (8 atoms, 4×4×4 k-mesh): from 19 s (bands at 8 k-points) to 21 s (bands at 11 k-points) on 4 vCPUs (AMD EPYC), summing to 59 s.", "Gaussian-process model of a hybrid's correction to the bands, 3 runs: 1 to 2 s each on 4 vCPUs (Intel Xeon), summing to 5 s.", "HSE06+SOC single point with band energies, 2 runs (8 atoms, 32 k-points, light settings): 2.1 min (bands at 20 k-points) and 2.5 min (bands at 28 k-points) on 16 vCPUs (AMD EPYC).", "BoltzTraP2, band interpolation and Boltzmann transport (8 atoms, 12 bands, 238 irreducible k-points): 7 s on 4 vCPUs (Intel Xeon).", "BoltzTraP2, band interpolation and search for valleys (8 atoms, 12 bands, 238 irreducible k-points): 3 s on 4 vCPUs (Intel Xeon).", "Together these used 96 vCPU-minutes."]}}